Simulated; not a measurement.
{"series": "exchange with a surface group, as the face changes (reaction: GeH₄(g) + Cl* → GeH₃* + HCl(g); crystal: Si; cover of the other sites: Cl)", "what_changes": "the face", "about": "These values are gathered from the members' own records, and the series may have further members that aren't given here. A pair of members is compared in the methods that have both. The methods disagree on it if two put it in opposite orders, each by more than any stated margin, and it's otherwise too close to tell if one is within that margin. Signs are counted likewise. A percentage is null where the mean size is within the margin. Agreement between methods doesn't show that they're right.", "quantities": [{"quantity": "the barrier from the lowest earlier minimum on the surface to the saddle, in eV", "methods_and_checks": ["Plane-wave PAW DFT on slabs in the DFT code, with no zero-point terms. A learned potential proposed the structures, r²SCAN+rVV10 converged them, and any other method is a single point on those. This sort of step hasn't been checked against measurements. Where 17 of our saddles' energies from the gas were set against experiments, mostly for small molecules on silicon and metals, r²SCAN+rVV10 was off by 0.38 eV on average (70% of their mean size), and too low in 16. On the same structures the error was 0.30 eV (55%) in rev-vdW-DF2, 0.28 eV (51%) in RPBE. RPBE has no dispersion term, so can put a state that dispersion binds, as it does a large adsorbed molecule, far too high. The methods' agreement is therefore also counted without it. A value “on a cluster” is a hybrid's on the slab, corrected to the named method on a cluster that is cut from it, and so isn't independent of that hybrid's."], "members": [{"member": "(001)-2×1 with rebonded SB steps, at a surface Si atom that is rebonded to a step", "r²SCAN+rVV10": 1.79, "CCSD(T) on a cluster": 1.97, "HSE06-D3(BJ)": 1.74, "rev-vdW-DF2": 1.64, "RPBE": 2.1, "ωB97M-V": 1.93}, {"member": "(001)-2×1, at a surface Si atom", "note": "Its own record lists a doubt.", "r²SCAN+rVV10": 1.84, "CCSD(T) on a cluster": 1.99, "HSE06-D3(BJ)": 1.8, "rev-vdW-DF2": 1.72, "RPBE": 2.49, "ωB97M-V": 1.94}, {"member": "(110), at a surface Si atom", "r²SCAN+rVV10": 3.54, "CCSD(T) on a cluster": 3.68, "HSE06-D3(BJ)": 3.46, "rev-vdW-DF2": 3.3, "RPBE": 4.18, "ωB97M-V": 3.7}], "agreement": {"margin": 0.03, "all methods but CCSD(T) on a cluster and RPBE": {"on_each_member's_sign": {"agree": 3, "disagree": 0}, "on_each_pair's_order": {"agree": 2, "disagree": 0, "too_close_to_tell": 1}}, "all methods": {"on_each_member's_sign": {"agree": 3, "disagree": 0}, "on_each_pair's_order": {"agree": 2, "disagree": 0, "too_close_to_tell": 1}}, "HSE06-D3(BJ) against r²SCAN+rVV10": {"on_each_member's_sign": {"agree": 3, "disagree": 0}, "on_each_pair's_order": {"agree": 3, "disagree": 0}, "mean_difference": -0.0567, "mean_absolute_difference_as_percent_of_the_mean_size": 2.4, "mean_absolute_difference_in_changes_between_members_as_percent_of_their_mean_size": 2.3}, "rev-vdW-DF2 against r²SCAN+rVV10": {"on_each_member's_sign": {"agree": 3, "disagree": 0}, "on_each_pair's_order": {"agree": 3, "disagree": 0}, "mean_difference": -0.17, "mean_absolute_difference_as_percent_of_the_mean_size": 7.1, "mean_absolute_difference_in_changes_between_members_as_percent_of_their_mean_size": 6.9}, "ωB97M-V against r²SCAN+rVV10": {"on_each_member's_sign": {"agree": 3, "disagree": 0}, "on_each_pair's_order": {"agree": 2, "disagree": 0, "too_close_to_tell": 1}, "mean_difference": 0.133, "mean_absolute_difference_as_percent_of_the_mean_size": 5.6, "mean_absolute_difference_in_changes_between_members_as_percent_of_their_mean_size": 3.4}, "CCSD(T) on a cluster against r²SCAN+rVV10": {"on_each_member's_sign": {"agree": 3, "disagree": 0}, "on_each_pair's_order": {"agree": 2, "disagree": 0, "too_close_to_tell": 1}, "mean_difference": 0.157, "mean_absolute_difference_as_percent_of_the_mean_size": 6.6, "mean_absolute_difference_in_changes_between_members_as_percent_of_their_mean_size": 2.3}, "RPBE against r²SCAN+rVV10": {"on_each_member's_sign": {"agree": 3, "disagree": 0}, "on_each_pair's_order": {"agree": 3, "disagree": 0}, "mean_difference": 0.533, "mean_absolute_difference_as_percent_of_the_mean_size": 22.3, "mean_absolute_difference_in_changes_between_members_as_percent_of_their_mean_size": 19.4}}}, {"quantity": "the largest rise on the whole way from the reactants to the products, any desorption included, in eV", "methods_and_checks": ["Plane-wave PAW DFT on slabs in the DFT code, with no zero-point terms. A learned potential proposed the structures, r²SCAN+rVV10 converged them, and any other method is a single point on those. This sort of step hasn't been checked against measurements. Where 17 of our saddles' energies from the gas were set against experiments, mostly for small molecules on silicon and metals, r²SCAN+rVV10 was off by 0.38 eV on average (70% of their mean size), and too low in 16. On the same structures the error was 0.30 eV (55%) in rev-vdW-DF2, 0.28 eV (51%) in RPBE. RPBE has no dispersion term, so can put a state that dispersion binds, as it does a large adsorbed molecule, far too high. The methods' agreement is therefore also counted without it. A value “on a cluster” is a hybrid's on the slab, corrected to the named method on a cluster that is cut from it, and so isn't independent of that hybrid's."], "members": [{"member": "(001)-2×1 with rebonded SB steps, at a surface Si atom that is rebonded to a step", "r²SCAN+rVV10": 1.79, "CCSD(T) on a cluster": 1.97, "HSE06-D3(BJ)": 1.74, "rev-vdW-DF2": 1.64, "RPBE": 2.36, "ωB97M-V": 1.93}, {"member": "(001)-2×1, at a surface Si atom", "note": "Its own record lists a doubt.", "r²SCAN+rVV10": 1.84, "CCSD(T) on a cluster": 1.99, "HSE06-D3(BJ)": 1.8, "rev-vdW-DF2": 1.72, "RPBE": 2.57, "ωB97M-V": 1.94}, {"member": "(110), at a surface Si atom", "r²SCAN+rVV10": 3.54, "CCSD(T) on a cluster": 3.68, "HSE06-D3(BJ)": 3.46, "rev-vdW-DF2": 3.3, "RPBE": 4.26, "ωB97M-V": 3.7}], "agreement": {"margin": 0.03, "all methods but CCSD(T) on a cluster and RPBE": {"on_each_member's_sign": {"agree": 3, "disagree": 0}, "on_each_pair's_order": {"agree": 2, "disagree": 0, "too_close_to_tell": 1}}, "all methods": {"on_each_member's_sign": {"agree": 3, "disagree": 0}, "on_each_pair's_order": {"agree": 2, "disagree": 0, "too_close_to_tell": 1}}, "HSE06-D3(BJ) against r²SCAN+rVV10": {"on_each_member's_sign": {"agree": 3, "disagree": 0}, "on_each_pair's_order": {"agree": 3, "disagree": 0}, "mean_difference": -0.0567, "mean_absolute_difference_as_percent_of_the_mean_size": 2.4, "mean_absolute_difference_in_changes_between_members_as_percent_of_their_mean_size": 2.3}, "rev-vdW-DF2 against r²SCAN+rVV10": {"on_each_member's_sign": {"agree": 3, "disagree": 0}, "on_each_pair's_order": {"agree": 3, "disagree": 0}, "mean_difference": -0.17, "mean_absolute_difference_as_percent_of_the_mean_size": 7.1, "mean_absolute_difference_in_changes_between_members_as_percent_of_their_mean_size": 6.9}, "ωB97M-V against r²SCAN+rVV10": {"on_each_member's_sign": {"agree": 3, "disagree": 0}, "on_each_pair's_order": {"agree": 2, "disagree": 0, "too_close_to_tell": 1}, "mean_difference": 0.133, "mean_absolute_difference_as_percent_of_the_mean_size": 5.6, "mean_absolute_difference_in_changes_between_members_as_percent_of_their_mean_size": 3.4}, "CCSD(T) on a cluster against r²SCAN+rVV10": {"on_each_member's_sign": {"agree": 3, "disagree": 0}, "on_each_pair's_order": {"agree": 2, "disagree": 0, "too_close_to_tell": 1}, "mean_difference": 0.157, "mean_absolute_difference_as_percent_of_the_mean_size": 6.6, "mean_absolute_difference_in_changes_between_members_as_percent_of_their_mean_size": 2.3}, "RPBE against r²SCAN+rVV10": {"on_each_member's_sign": {"agree": 3, "disagree": 0}, "on_each_pair's_order": {"agree": 3, "disagree": 0}, "mean_difference": 0.673, "mean_absolute_difference_as_percent_of_the_mean_size": 28.2, "mean_absolute_difference_in_changes_between_members_as_percent_of_their_mean_size": 9.1}}}, {"quantity": "the saddle's energy from the gas, in eV", "methods_and_checks": ["Plane-wave PAW DFT on slabs in the DFT code, with no zero-point terms. A learned potential proposed the structures, r²SCAN+rVV10 converged them, and any other method is a single point on those. This sort of step hasn't been checked against measurements. Where 17 of our saddles' energies from the gas were set against experiments, mostly for small molecules on silicon and metals, r²SCAN+rVV10 was off by 0.38 eV on average (70% of their mean size), and too low in 16. On the same structures the error was 0.30 eV (55%) in rev-vdW-DF2, 0.28 eV (51%) in RPBE. RPBE has no dispersion term, so can put a state that dispersion binds, as it does a large adsorbed molecule, far too high. The methods' agreement is therefore also counted without it. A value “on a cluster” is a hybrid's on the slab, corrected to the named method on a cluster that is cut from it, and so isn't independent of that hybrid's."], "members": [{"member": "(001)-2×1 with rebonded SB steps, at a surface Si atom that is rebonded to a step", "r²SCAN+rVV10": 1.54, "CCSD(T) on a cluster": 1.66, "HSE06-D3(BJ)": 1.42, "rev-vdW-DF2": 1.42, "RPBE": 2.36, "ωB97M-V": 1.61}, {"member": "(001)-2×1, at a surface Si atom", "note": "Its own record lists a doubt.", "r²SCAN+rVV10": 1.71, "CCSD(T) on a cluster": 1.83, "HSE06-D3(BJ)": 1.62, "rev-vdW-DF2": 1.59, "RPBE": 2.57, "ωB97M-V": 1.78}, {"member": "(110), at a surface Si atom", "r²SCAN+rVV10": 3.38, "CCSD(T) on a cluster": 3.49, "HSE06-D3(BJ)": 3.25, "rev-vdW-DF2": 3.14, "RPBE": 4.26, "ωB97M-V": 3.5}], "agreement": {"margin": 0.03, "all methods but CCSD(T) on a cluster and RPBE": {"on_each_member's_sign": {"agree": 3, "disagree": 0}, "on_each_pair's_order": {"agree": 3, "disagree": 0}}, "all methods": {"on_each_member's_sign": {"agree": 3, "disagree": 0}, "on_each_pair's_order": {"agree": 3, "disagree": 0}}, "HSE06-D3(BJ) against r²SCAN+rVV10": {"on_each_member's_sign": {"agree": 3, "disagree": 0}, "on_each_pair's_order": {"agree": 3, "disagree": 0}, "mean_difference": -0.113, "mean_absolute_difference_as_percent_of_the_mean_size": 5.1, "mean_absolute_difference_in_changes_between_members_as_percent_of_their_mean_size": 2.2}, "rev-vdW-DF2 against r²SCAN+rVV10": {"on_each_member's_sign": {"agree": 3, "disagree": 0}, "on_each_pair's_order": {"agree": 3, "disagree": 0}, "mean_difference": -0.16, "mean_absolute_difference_as_percent_of_the_mean_size": 7.2, "mean_absolute_difference_in_changes_between_members_as_percent_of_their_mean_size": 6.5}, "ωB97M-V against r²SCAN+rVV10": {"on_each_member's_sign": {"agree": 3, "disagree": 0}, "on_each_pair's_order": {"agree": 3, "disagree": 0}, "mean_difference": 0.0867, "mean_absolute_difference_as_percent_of_the_mean_size": 3.9, "mean_absolute_difference_in_changes_between_members_as_percent_of_their_mean_size": 2.7}, "CCSD(T) on a cluster against r²SCAN+rVV10": {"on_each_member's_sign": {"agree": 3, "disagree": 0}, "on_each_pair's_order": {"agree": 3, "disagree": 0}, "mean_difference": 0.117, "mean_absolute_difference_as_percent_of_the_mean_size": 5.3, "mean_absolute_difference_in_changes_between_members_as_percent_of_their_mean_size": 0.5}, "RPBE against r²SCAN+rVV10": {"on_each_member's_sign": {"agree": 3, "disagree": 0}, "on_each_pair's_order": {"agree": 3, "disagree": 0}, "mean_difference": 0.853, "mean_absolute_difference_as_percent_of_the_mean_size": 38.6, "mean_absolute_difference_in_changes_between_members_as_percent_of_their_mean_size": 3.3}}}, {"quantity": "the adsorption energy, in eV", "methods_and_checks": ["Plane-wave PAW DFT on slabs in the DFT code, with no zero-point terms. A learned potential proposed the structures, r²SCAN+rVV10 converged them, and any other method is a single point on those. This sort of step hasn't been checked against measurements. Where 17 of our saddles' energies from the gas were set against experiments, mostly for small molecules on silicon and metals, r²SCAN+rVV10 was off by 0.38 eV on average (70% of their mean size), and too low in 16. On the same structures the error was 0.30 eV (55%) in rev-vdW-DF2, 0.28 eV (51%) in RPBE. RPBE has no dispersion term, so can put a state that dispersion binds, as it does a large adsorbed molecule, far too high. The methods' agreement is therefore also counted without it. A value “on a cluster” is a hybrid's on the slab, corrected to the named method on a cluster that is cut from it, and so isn't independent of that hybrid's."], "members": [{"member": "(001)-2×1 with rebonded SB steps, at a surface Si atom that is rebonded to a step", "r²SCAN+rVV10": -0.24, "CCSD(T) on a cluster": -0.31, "HSE06-D3(BJ)": -0.31, "rev-vdW-DF2": -0.22, "RPBE": 0.26, "ωB97M-V": -0.32}, {"member": "(001)-2×1, at a surface Si atom", "note": "Its own record lists a doubt.", "r²SCAN+rVV10": -0.13, "CCSD(T) on a cluster": -0.15, "HSE06-D3(BJ)": -0.18, "rev-vdW-DF2": -0.13, "RPBE": 0.07, "ωB97M-V": -0.16}, {"member": "(110), at a surface Si atom", "r²SCAN+rVV10": -0.16, "CCSD(T) on a cluster": -0.19, "HSE06-D3(BJ)": -0.21, "rev-vdW-DF2": -0.16, "RPBE": 0.08, "ωB97M-V": -0.2}], "agreement": {"margin": 0.03, "all methods but CCSD(T) on a cluster and RPBE": {"on_each_member's_sign": {"agree": 3, "disagree": 0}, "on_each_pair's_order": {"agree": 2, "disagree": 0, "too_close_to_tell": 1}}, "all methods": {"on_each_member's_sign": {"agree": 0, "disagree": 3}, "on_each_pair's_order": {"agree": 0, "disagree": 2, "too_close_to_tell": 1}}, "HSE06-D3(BJ) against r²SCAN+rVV10": {"on_each_member's_sign": {"agree": 3, "disagree": 0}, "on_each_pair's_order": {"agree": 2, "disagree": 0, "too_close_to_tell": 1}, "mean_difference": -0.0567, "mean_absolute_difference_as_percent_of_the_mean_size": 32.1, "mean_absolute_difference_in_changes_between_members_as_percent_of_their_mean_size": 18.2}, "rev-vdW-DF2 against r²SCAN+rVV10": {"on_each_member's_sign": {"agree": 3, "disagree": 0}, "on_each_pair's_order": {"agree": 2, "disagree": 0, "too_close_to_tell": 1}, "mean_difference": 0.00667, "mean_absolute_difference_as_percent_of_the_mean_size": 3.8, "mean_absolute_difference_in_changes_between_members_as_percent_of_their_mean_size": 18.2}, "ωB97M-V against r²SCAN+rVV10": {"on_each_member's_sign": {"agree": 3, "disagree": 0}, "on_each_pair's_order": {"agree": 2, "disagree": 0, "too_close_to_tell": 1}, "mean_difference": -0.05, "mean_absolute_difference_as_percent_of_the_mean_size": 28.3, "mean_absolute_difference_in_changes_between_members_as_percent_of_their_mean_size": 45.5}, "CCSD(T) on a cluster against r²SCAN+rVV10": {"on_each_member's_sign": {"agree": 3, "disagree": 0}, "on_each_pair's_order": {"agree": 2, "disagree": 0, "too_close_to_tell": 1}, "mean_difference": -0.04, "mean_absolute_difference_as_percent_of_the_mean_size": 22.6, "mean_absolute_difference_in_changes_between_members_as_percent_of_their_mean_size": 45.5}, "RPBE against r²SCAN+rVV10": {"on_each_member's_sign": {"agree": 0, "disagree": 3}, "on_each_pair's_order": {"agree": 0, "disagree": 2, "too_close_to_tell": 1}, "mean_difference": 0.313, "mean_absolute_difference_as_percent_of_the_mean_size": 177.4, "mean_absolute_difference_in_changes_between_members_as_percent_of_their_mean_size": 272.7}}}, {"quantity": "the reaction energy, in eV", "methods_and_checks": ["Plane-wave PAW DFT on slabs in the DFT code, with no zero-point terms. A learned potential proposed the structures, r²SCAN+rVV10 converged them, and any other method is a single point on those. This sort of step hasn't been checked against measurements. Where 17 of our saddles' energies from the gas were set against experiments, mostly for small molecules on silicon and metals, r²SCAN+rVV10 was off by 0.38 eV on average (70% of their mean size), and too low in 16. On the same structures the error was 0.30 eV (55%) in rev-vdW-DF2, 0.28 eV (51%) in RPBE. RPBE has no dispersion term, so can put a state that dispersion binds, as it does a large adsorbed molecule, far too high. The methods' agreement is therefore also counted without it. A value “on a cluster” is a hybrid's on the slab, corrected to the named method on a cluster that is cut from it, and so isn't independent of that hybrid's."], "members": [{"member": "(001)-2×1 with rebonded SB steps, at a surface Si atom that is rebonded to a step", "r²SCAN+rVV10": 0.48, "CCSD(T) on a cluster": 0.38, "HSE06-D3(BJ)": 0.33, "rev-vdW-DF2": 0.44, "RPBE": 0.55, "ωB97M-V": 0.45}, {"member": "(001)-2×1, at a surface Si atom", "note": "Its own record lists a doubt.", "r²SCAN+rVV10": 0.47, "CCSD(T) on a cluster": 0.37, "HSE06-D3(BJ)": 0.33, "rev-vdW-DF2": 0.43, "RPBE": 0.57, "ωB97M-V": 0.44}, {"member": "(110), at a surface Si atom", "r²SCAN+rVV10": 0.55, "CCSD(T) on a cluster": 0.42, "HSE06-D3(BJ)": 0.47, "rev-vdW-DF2": 0.48, "RPBE": 0.71, "ωB97M-V": 0.48}], "agreement": {"margin": 0.03, "all methods but CCSD(T) on a cluster and RPBE": {"on_each_member's_sign": {"agree": 3, "disagree": 0}, "on_each_pair's_order": {"agree": 1, "disagree": 0, "too_close_to_tell": 2}}, "all methods": {"on_each_member's_sign": {"agree": 3, "disagree": 0}, "on_each_pair's_order": {"agree": 1, "disagree": 0, "too_close_to_tell": 2}}, "HSE06-D3(BJ) against r²SCAN+rVV10": {"on_each_member's_sign": {"agree": 3, "disagree": 0}, "on_each_pair's_order": {"agree": 2, "disagree": 0, "too_close_to_tell": 1}, "mean_difference": -0.123, "mean_absolute_difference_as_percent_of_the_mean_size": 24.7, "mean_absolute_difference_in_changes_between_members_as_percent_of_their_mean_size": 87.5}, "rev-vdW-DF2 against r²SCAN+rVV10": {"on_each_member's_sign": {"agree": 3, "disagree": 0}, "on_each_pair's_order": {"agree": 2, "disagree": 0, "too_close_to_tell": 1}, "mean_difference": -0.05, "mean_absolute_difference_as_percent_of_the_mean_size": 10.0, "mean_absolute_difference_in_changes_between_members_as_percent_of_their_mean_size": 37.5}, "ωB97M-V against r²SCAN+rVV10": {"on_each_member's_sign": {"agree": 3, "disagree": 0}, "on_each_pair's_order": {"agree": 1, "disagree": 0, "too_close_to_tell": 2}, "mean_difference": -0.0433, "mean_absolute_difference_as_percent_of_the_mean_size": 8.7, "mean_absolute_difference_in_changes_between_members_as_percent_of_their_mean_size": 50.0}, "CCSD(T) on a cluster against r²SCAN+rVV10": {"on_each_member's_sign": {"agree": 3, "disagree": 0}, "on_each_pair's_order": {"agree": 2, "disagree": 0, "too_close_to_tell": 1}, "mean_difference": -0.11, "mean_absolute_difference_as_percent_of_the_mean_size": 22.0, "mean_absolute_difference_in_changes_between_members_as_percent_of_their_mean_size": 37.5}, "RPBE against r²SCAN+rVV10": {"on_each_member's_sign": {"agree": 3, "disagree": 0}, "on_each_pair's_order": {"agree": 2, "disagree": 0, "too_close_to_tell": 1}, "mean_difference": 0.11, "mean_absolute_difference_as_percent_of_the_mean_size": 22.0, "mean_absolute_difference_in_changes_between_members_as_percent_of_their_mean_size": 112.5}}}]}